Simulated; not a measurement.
{"formula": "AmIrIn", "space_group": "P-62m", "property": "electric field gradients and quadrupole couplings", "method": {"name": "r²SCAN", "program": "dft", "known_error": "These runs use the DFT code's usual PAW data, as the ground state did."}, "notes": ["The gradients are for atoms at rest. Vzz is the tensor's principal value of largest size. A coupling is the size of eQVzz/h, for the isotope's tabulated quadrupole moment Q (Stone, IAEA, INDC(NDS)-0833, 2021). A site's number counts its element's sites in the structure's order.", "Spin–orbit coupling is left out, which can move the gradients at and beside Am, Ir and In. In our tests it moved some heavy elements' by next to nothing, and Bi's in Bi₂Se₃ by over half.", "The remaining notes are on the crystal's structure and ground state.", "Nearly all the compounds of Am from which the hull is built are copies of like elements' compounds, so a missing competing phase is likelier than usual.", "A partly filled 5f shell has several states in r²SCAN, and a calculation can end in one that is up to 0.1 eV per atom above the lowest, with another gap and another ranking of the magnetic orders. In our tests, r²SCAN's volumes for metals with moments on americium ran from 4 to 15% too large. In our tests against measurement, r²SCAN bound trivalent americium too weakly, by about 0.8 eV for each Am atom, and tetravalent by 0.4. So it can make americium divalent where it really isn't.", "The ground state's moments on americium are the spins alone, without the orbital moments that spin–orbit coupling brings. In trivalent americium, the usual kind, the orbital moment cancels the spin, so americium may really have no moment.", "DFT can miss strong correlation in the 5f bands of americium, so the real states at the Fermi level may be quite different.", "r²SCAN can give a metal moments that are too large, or that the real one lacks, and can choose the wrong order."], "caution": "Some of these results are doubtful; see the notes after them.", "structure": {"cell": {"a": 7.424, "c": 4.133}, "sites": [["Am", "3f", 0.4132, 0, 0], ["Ir", "1a", 0, 0, 0], ["Ir", "2d", "1/3", "2/3", 0.5], ["In", "3g", 0.7492, 0, 0.5]], "relaxed_in": "r²SCAN", "starting_structure": "a calculated one, made by putting other elements into a structure from the Materials Project or the Crystallography Open Database, with its cell estimated from like compounds, by learned potentials and a fit to DFT's volumes"}, "values": {"sites": {"Am": {"Vzz_1e21_V_per_m2": null}, "Ir1": {"Vzz_1e21_V_per_m2": 2.62, "asymmetry": 0.58, "Vzz_axis": "along c", "isotope": "191Ir", "quadrupole_coupling_size_MHz": 51.6, "highest_NQR_line_MHz": 27.2}, "Ir2": {"Vzz_1e21_V_per_m2": 20.2, "asymmetry": 0.09, "Vzz_axis": "along c", "isotope": "191Ir", "quadrupole_coupling_size_MHz": 399, "highest_NQR_line_MHz": 200}, "In": {"Vzz_1e21_V_per_m2": 3.21, "asymmetry": 0.39, "isotope": "115In", "quadrupole_coupling_size_MHz": 60.0, "highest_NQR_line_MHz": 9.87}}}, "ground_state": {"method": "r²SCAN", "program": "dft", "energy_above_hull_meV_per_atom": 0, "magnetic_order": "antiferromagnetic", "kind_of_order_is_decided_in_this_method": false}, "notes_on_the_results": {"notes": ["In 10²¹ V/m², Vzz comes out as −8.91 (asymmetry 0.49) at Am. That isn't given as a value, since the f shell may be partly filled, and this calculation can't be relied on for which of its orbitals are filled.", "By Löwdin's projections in the DFT code, Ir1's d orbitals hold 8.19 electrons, and dxy + dx²−y² − (dxz + dyz)/2 − dz² is +0.04, with z along the axis of Vzz; Ir2's d orbitals hold 8.12 electrons, and dxy + dx²−y² − (dxz + dyz)/2 − dz² is −0.05, with z along the axis of Vzz. These counts move charge from anions to cations, so they compare only between sites with like neighbours, and to about 0.03 electron. A positive imbalance makes Vzz more positive, but uneven p orbitals, which aren't counted, often outweigh it.", "The gradient at Ir1 and Ir2 is less sure than the known error says.", "At In, a coarser mesh of k-points may change the gradient by up to a quarter, or by 0.04 × 10²¹ V/m² where it is small.", "The gradients are those of the magnetic state, whose order, uneven filling of the orbitals or slight distortion can give a site a gradient or an asymmetry that the structure's symmetry forbids. Where it makes a site's atoms differ, the largest is given. Vzz runs from −8.91 to −8.16 at Am. An NQR line leaves out the hyperfine field of that order, which would split it.", "The remaining notes are on the crystal's structure and ground state.", "The magnetic order is undecided, since the lowest states are too close to rank with confidence.", "Spin–orbit coupling takes the ground state's density of states at the Fermi level from 0.79 to 1.05 per eV per atom. So large a change may come from a sharp peak, and is then unreliable."]}, "run_times": {"this_property": ["r²SCAN single point with electric field gradients (18 atoms, 576 k-points, spin-polarised): 16 min on 16 vCPUs (Intel Xeon).", "r²SCAN single point with electric field gradients on a coarser k-mesh as a check (18 atoms, 240 k-points, spin-polarised): 3.2 min on 16 vCPUs (Intel Xeon).", "r²SCAN single point (18 atoms, 288 k-points, spin-polarised): 4.0 min on 16 vCPUs (Intel Xeon).", "Together these used 6.1 vCPU-hours."]}}